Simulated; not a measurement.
{"formula": "Ba2P2TeO9", "space_group": "P-1", "property": "point defect", "of": {"defect": "Ba on Te's site"}, "method": {"name": "DD-RSH-CAM supercell at one k-point, with the atoms held where r²SCAN left them after a search in PBEsol, and corrected for its size", "program": "VASP 6.6.1, with our DFT code for the band gap and the permittivities, and pydefect 0.10.1 for the correction"}, "notes": ["Charges from +2 to −2 were calculated, in a supercell of 84 atoms whose images lie 10.3 Å apart. There, at one mean-value k-point, away from Γ, VASP relaxed 14 defect structures with PBEsol, and then, with r²SCAN, the best at each charge that the defect held. A relaxation stops, often at its first step in the second functional, once it is predicted to gain under 4 meV more in the first or 8 meV in the second, and that gain is counted. One that runs out of steps may have up to 50 meV left. The size correction (after Kumagai and Oba) uses a static permittivity of 8.0 to 15.3 by axis.", "VASP then ran DD-RSH-CAM on four of the defect's structures and on the perfect cell, with the atoms held. Those are the states that were stable in r²SCAN or might become so, and the hybrid hasn't tested any other charge. The valence-band top is the perfect cell's highest level, moved by r²SCAN's step from its k-point to the true top, and the gap of 7.1 eV is DD-RSH-CAM's by our DFT code. These values leave out spin–orbit coupling, which narrows the ground state's gap by 0.03 eV. DD-RSH-CAM's share of exact exchange falls from 100% at short range to 32% at long range, which is the inverse of the crystal's electronic permittivity, and is half way between at 0.3 Å.", "Only the nearest neighbours are listed, so longer bonds may be left out.", "In our tests on nine oxides of Zn, Cd or main-group metals, DD-RSH-CAM's gap was always wider than the measured one, by 0.7 eV on average. So this gap may be too wide, and levels may lie nearer one edge or both than is given.", "The remaining notes are on the crystal's structure and ground state.", "The gap in r²SCAN is typically 20 to 30% too narrow, by our tests."], "caution": "Some of these results are doubtful; see the notes after them.", "values": {"host_band_gap_eV": 7.08, "stable_charges": null, "transition_levels": [{"charges": "+1/-1", "above_valence_band_eV": null, "below_conduction_band_eV": null}, {"charges": "-1/-2", "above_valence_band_eV": 2.84, "below_conduction_band_eV": 4.25}]}, "structure": {"cell": {"a": 6.955, "b": 7.407, "c": 8.934, "alpha": 76.84, "beta": 80.1, "gamma": 75.66}, "sites": [["Ba", "2i", 0.1027, 0.3834, 0.2434], ["Ba", "2i", 0.3673, 0.8052, 0.4173], ["P", "2i", 0.1381, 0.1213, 0.6463], ["P", "2i", 0.3775, 0.5193, 0.8172], ["Te", "2i", 0.3525, 0.8883, 0.9555], ["O", "2i", 0.0366, 0.7083, 0.3494], ["O", "2i", 0.0687, 0.9352, 0.6745], ["O", "2i", 0.199, 0.5261, 0.94], ["O", "2i", 0.2767, 0.1104, 0.7763], ["O", "2i", 0.2799, 0.149, 0.4942], ["O", "2i", 0.3302, 0.5211, 0.6568], ["O", "2i", 0.3792, 0.0726, 0.0998], ["O", "2i", 0.4476, 0.6544, 0.1439], ["O", "2i", 0.4688, 0.6999, 0.8051]], "relaxed_in": "r²SCAN", "starting_structure": "a calculated one from the Materials Project"}, "ground_state": {"method": "r²SCAN", "program": "our DFT code", "energy_above_hull_meV_per_atom": 0, "magnetic_order": "none"}, "notes_on_the_results": {"notes": ["As the Fermi level rises through the gap, the defect's charge seems to go from +1 to −1, then −2. (+1/−1) isn't settled: at a charge of 0, a further hole may well be held like the one before it, but this method can't show by how much. Whatever that state's energy, the charges +1 and −1 cross 2.16 eV above the valence-band top and 4.93 eV below the conduction-band bottom, so the acceptor level is at least that deep. The charge of +1 may not be stable at all, since the state at a charge of 0 may lie lower. (−1/−2) lies 2.84 eV above the valence-band top and 4.25 eV below the conduction-band bottom.", "Counting from the valence-band top, the study from r²SCAN's energies, in HSE06's gap of 5.2 eV, has (+1/−1) unsettled at 0.65 eV; (−1/−2) at 2.02 eV. That puts (−1/−2) 3.14 eV below HSE06's conduction-band bottom. That study's energy at a charge of −1 isn't plain r²SCAN's, whose self-interaction tends to spread a carrier. The trapped hole's energy is taken from its orbital, as calculated in the same structure without that carrier. Not all of that study's levels are settled.", "At a charge of −2, it has 8 O at 2.58 to 3.14 Å, where Te had 5 O at 1.92 to 2.18 Å, and lies 0.8 Å off the site. At a charge of −1, with one unpaired electron and 80% of the atoms' spin on two O and one Te, it has 7 O at 2.58 to 3.05 Å, where Te had 5 O at 1.92 to 2.18 Å (of which 1 O is now 3.35 Å away), and lies 1.0 Å off the site. At a charge of +1, with one unpaired electron and 73% of the atoms' spin on one O, it has 8 O at 2.53 to 3.04 Å, where Te had 5 O at 1.92 to 2.18 Å, and lies 1.4 Å off the site, and one O atom has moved 1.8 Å off its site, and two O have formed a bond of 1.37 Å.", "At a charge of +1, DD-RSH-CAM leaves a force of 2.4 eV/Å, net of any in the perfect cell, on an atom, so that state might gain up to some tenths of an eV by relaxing. With self-interaction taken out, the study in r²SCAN traps a hole 2.02 eV from the valence-band top, at a charge of −1. Methods can differ by half an eV or more on such a carrier, even on one structure."], "on_the_method": {"known_error": "This sort of defect wasn't checked systematically, but donors' levels deeper than 0.1 eV were 0.4 eV from measured ones on average, and anion vacancies' 0.2 eV."}}, "run_times": {"this_property": ["Our DFT code, r²SCAN DFPT permittivity and Born charges with their ground state (28 atoms, 24 k-points, further k-points of its own for the field's response): 32 s on 16 vCPUs (AMD EPYC).", "Our DFT code, RPA@r²SCAN dielectric matrix at one q-point with its ground state (28 atoms, 2 k-points, 1,798 empty bands, 150 eV screening cutoff): 49 s on 16 vCPUs (AMD EPYC).", "Our DFT code, DD-RSH-CAM single point (28 atoms, 18 k-points): 3.1 min on 16 vCPUs (AMD EPYC).", "Our DFT code, DD-RSH-CAM's screened stand-in single point with band energies (28 atoms, 18 k-points, bands at 3 k-points): 3.0 min on 16 vCPUs (AMD EPYC).", "Our DFT code, r²SCAN single point (28 atoms, 24 k-points): 24 s on 4 vCPUs (AMD EPYC).", "Our DFT code, HSE06 single point with band energies (28 atoms, 18 k-points, bands at 3 k-points): 4.6 min on 16 vCPUs (AMD EPYC).", "Our DFT code, r²SCAN single point with band energies (28 atoms, 48 k-points, bands at 4 k-points): 13 s on 16 vCPUs (AMD EPYC).", "Our DFT code, r²SCAN DFPT Γ-point phonons, permittivity and Born charges with their ground state (28 atoms, 24 k-points, further k-points of its own for the field's response): 83 s on 16 vCPUs (AMD EPYC).", "pydefect, finite-size charge corrections, 28 runs: 2 to 8 s each on 4 vCPUs (AMD EPYC), summing to 72 s.", "Its runs, timed or not, include those on the perfect crystal, and the semilocal search for the defect's structures."]}}